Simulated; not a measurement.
{"formula": "RbBr", "space_group": "Fm-3m", "property": "relaxed structure and ground state", "method": {"name": "r²SCANh", "program": "dft", "in_general": "The crystal is relaxed with density functional theory in a plane-wave PAW code, using r²SCANh, a hybrid of r²SCAN with a tenth of exact exchange, with spin. DFT starts from a learned potential's guess (PET-MAD or PET-OMat) where that lies near the starting structure, and from the starting structure too where the guess goes far. A few collinear magnetic orders are tried wherever a moment survives, and the relaxation keeps the starting symmetry unless such an order lowers it. All this is at 0 K, for perfectly ordered crystals, without zero-point energy, spin–orbit coupling, a Hubbard U or long-range dispersion forces. Here r²SCAN relaxes each crystal first and searches its magnetic orders. r²SCANh then relaxes it again on a coarser k-mesh, and its energy is corrected to the usual mesh by the change that r²SCAN shows between the two. That leaves an error of about 2 meV per atom in an insulator, and up to 20 in a metal. Where both functionals give a crystal no moments and a gap of over 0.15 eV, and r²SCAN shows that the coarser mesh displaces its structure, that is corrected in the same way."}, "structure": {"cell": {"a": 6.923}, "sites": [["Rb", "4a", 0, 0, 0], ["Br", "4b", 0.5, 0.5, 0.5]], "relaxed_in": "r²SCANh", "starting_structure": "a measured one from the Crystallography Open Database", "before_relaxation": {"space_group": "Fm-3m", "cell": {"a": 6.877}, "sites": [["Rb", "4a", 0, 0, 0], ["Br", "4b", 0.5, 0.5, 0.5]]}}, "values": {"volume_Å3_per_atom": 41.48, "density_g_per_cm3": 3.31, "formation_energy_eV_per_atom": -2.017, "band_gap_eV": 5.52, "least_direct_gap_eV": 5.52, "magnetic_order": "none"}, "measured": ["Measured at an unlisted temperature: a = 6.877 Å (source paper unknown; COD 9009737). That cell is probably in the old kX units, and so may be 0.2% too short. The relaxed volume is 2.0% larger.", "That cell is probably in kX units, and so 0.2% too short, which makes its volume 0.6% too small."], "notes_on_the_results": {"notes": ["Relaxed RbBr: space group Fm-3m, 2 atoms in the primitive cell, 41.48 Å³ per atom, 3.31 g/cm³", "Neighbours: Rb has 6 Br at 3.46 Å [RbBr₆ octahedron]. Br has 6 Rb at 3.46 Å.", "Formation energy: −2.017 eV per atom, from bcc Rb (space group Im-3m) and solid Br₂ (space group Cmce).", "Magnetism: no moments.", "r²SCAN had relaxed the crystal to 41.53 Å³ per atom.", "Band gap (r²SCANh): 5.52 eV, direct, at Γ. On this structure r²SCAN's gap is 4.89 eV, and direct."]}, "run_times": {"this_calculation": ["r²SCAN single point, 3 runs (2 atoms): from 1 s (8×8×8 k-mesh) to 2 s (4×4×4 k-mesh) on 4 vCPUs (Intel Xeon), summing to 5 s.", "r²SCAN relaxation, 2 runs (2 atoms): 2 s (5×5×5 k-mesh, 4 steps) and 2 s (8×8×8 k-mesh, 2 steps) on 4 vCPUs (Intel Xeon).", "r²SCANh relaxation (2 atoms, 4×4×4 k-mesh, 3 steps): 31 s on 16 vCPUs (Intel Xeon).", "r²SCAN single point with band energies, 2 runs (2 atoms, 5×5×5 k-mesh): 1 s (bands at 2 k-points) and 2 s (bands at 47 k-points) on 4 vCPUs (Intel Xeon).", "r²SCANh single point (2 atoms, 4×4×4 k-mesh): 2 s on 16 vCPUs (Intel Xeon).", "Together these used 9.6 vCPU-minutes."]}}